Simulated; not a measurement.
{"formula": "BaZn(BO3)F", "space_group": "P-6", "property": "point defect", "of": {"defect": "Si on B's site"}, "method": {"name": "r²SCAN supercell at one k-point, searched from several starting structures in PBEsol, corrected for its size, and set against HSE06's band edges", "program": "VASP 6.6.1, with our DFT code for the band edges and the permittivity, and pydefect 0.10.1 for the correction"}, "notes": ["Charges from +1 to −1 were calculated, in a supercell of 56 atoms whose images lie 10.0 Å apart. There, at one mean-value k-point, away from Γ, VASP relaxed eight defect structures with PBEsol, and then, with r²SCAN, the best at each charge that the defect held. A relaxation stops, often at its first step in the second functional, once it is predicted to gain under 4 meV more in the first or 8 meV in the second, and that gain is counted. One that runs out of steps may have up to 50 meV left. The size correction (after Kumagai and Oba) uses a static permittivity of 8.9 to 11.7 by axis.", "The remaining notes are on the crystal's structure and ground state.", "The gap in r²SCAN is typically 20 to 30% too narrow, by our tests."], "caution": "Some of these results are doubtful; see the notes after them.", "structure": {"cell": {"a": 5.062, "c": 4.294}, "sites": [["Ba", "1a", 0, 0, 0], ["Zn", "1d", "1/3", "2/3", 0.5], ["B", "1f", "2/3", "1/3", 0.5], ["O", "3k", 0.3837, 0.074, 0.5], ["F", "1c", "1/3", "2/3", 0]], "relaxed_in": "r²SCAN", "starting_structure": "a measured one from the Crystallography Open Database"}, "values": {"host_band_gap_eV": 5.47, "stable_charges": [1, 0, -1], "transition_levels": [{"charges": "+1/0", "above_valence_band_eV": 3.07, "below_conduction_band_eV": 2.4}, {"charges": "0/-1", "above_valence_band_eV": 3.94, "below_conduction_band_eV": 1.53}], "formation_energy_with_fermi_level_at_valence_band_top_eV": {"+1": -0.24, "0": 2.83, "-1": 6.77}, "formation_energy_with_fermi_level_in_mid_gap_eV": 2.49, "growth_for_these_energies": {"favours_the_defect": "most", "chemical_potentials_from_elements_at_0_K_eV": {"Si": -3.15, "B": -1.93}, "in_equilibrium_with": ["the phases into which the crystal would decompose, in its place", "elemental Zn", "solid BaF₂ from the Materials Project", "solid ZnO from the Materials Project", "solid Ba₅Zn₂(BO₃)₄F₂ from the Materials Project", "solid Ba₂ZnSi₂O₇ from the Materials Project"]}, "unpaired_electrons": {"+1": 0, "0": 1, "-1": 0}, "capture_of_a_carrier": {"charge_before": 0, "captures": "hole", "zero_phonon_line_eV": 3.07, "relaxation_energy_eV": 1.98, "mean_phonon_energy_meV": 54, "huang_rhys_factor": 36.9, "classical_barrier_to_nonradiative_capture_eV": 0.15, "emission_peak_if_radiative_eV": 1.09, "emission_width_at_300_K_eV": 0.87}}, "ground_state": {"method": "r²SCAN", "program": "our DFT code", "energy_above_hull_meV_per_atom": 8, "magnetic_order": "none"}, "notes_on_the_results": {"notes": ["Aligned by the mean electrostatic potential, HSE06's valence-band top lies 0.88 eV below r²SCAN's, and its conduction-band bottom 0.38 eV above r²SCAN's, whose gap is 4.21 eV with the supercell's settings. Unless it is said below, a deep level stays put while those edges move, so its depth changes by that edge's shift.", "At a charge of +1, it has 3 O at 1.55 Å, where B had 3 O at 1.38 Å. At a charge of 0, with one unpaired electron and 38% of the atoms' spin on one Si, it has 3 O at 1.61 Å, where B had 3 O at 1.38 Å, and lies 0.3 Å off the site. At a charge of −1, it has 3 O at 1.67 Å, where B had 3 O at 1.38 Å, and lies 0.5 Å off the site.", "These energies put the crystal 8 meV per atom above its competing phases of other formulas, which is within the functional's error, so it is taken as level with them, which narrows the chemical potentials' range or fixes them.", "At a charge of 0 the defect can capture a hole from the valence-band top, which frees 3.07 eV. The atoms then move, by 4.6 amu^½ Å in mass-weighted distance, and give 1.98 eV to phonons, so the emission peaks at 1.09 eV. Of that relaxation, 0.53 eV is the correction for the cell's size, mostly for the ions' polarisation beyond it. The motion and its forces are only those within the cell. By the forces that set off that motion, the phonons' mean energy is 54 meV, and so the Huang–Rhys factor is 37. That makes the band 0.77 eV wide at half its height in the cold, and 0.87 eV at 300 K. The two states' parabolas cross 0.15 eV up, which is the classical barrier to capture without light. Any error in HSE06's gap passes into these energies. Stiff modes rule the phonons' mean energy, so the Huang–Rhys factor is a lower bound. The hole is taken from its band's edge, though by this method it first traps itself in this crystal, by 0.73 eV, which would lower the zero-phonon line by as much. In our tests in GaN, this method's emission peaks were 0.15 to 0.9 eV too low.", "F₂ and O₂ are taken as no richer than at 1000 K and 1 bar, and all else is at 0 K. With the Fermi level less than 0.24 eV above the valence-band top its energy is below zero, so it would form until it had pushed the Fermi level back.", "Only the nearest neighbours are listed, so longer bonds may be left out. HSE06 often makes so wide a gap too narrow, by a few tenths of an eV or, in the widest, by over 2 eV, so levels may lie further from one edge or both than is given, and one just inside the true gap may be missed. The edges' error also passes into the formation energies of charged states, and of those with a shallow or localised carrier."], "on_the_method": {"known_error": "Twenty donors' levels were 0.15 eV from measured ones on average, but the seven deeper than 0.1 eV were 0.4 off and the worst 1.4; formation energies were 0.5 eV off for Schottky and Frenkel pairs, nearly all in halides, and a like calculation of neutral oxygen vacancies was 0.8 eV off."}}, "run_times": {"this_property": ["Our DFT code, r²SCAN single point (7 atoms, 150 k-points): 5 s on 4 vCPUs (Intel Xeon 6975P-C).", "Our DFT code, HSE06 single point with band energies (7 atoms, 80 k-points, bands at 3 k-points): 20 s on 16 vCPUs (AMD EPYC).", "Our DFT code, r²SCAN single point with band energies (7 atoms, 252 k-points, bands at 4 k-points): 7 s on 4 vCPUs (AMD EPYC).", "Our DFT code, r²SCAN DFPT Γ-point phonons, permittivity and Born charges with their ground state (7 atoms, 150 k-points, further k-points of its own for the field's response): 10 s on 16 vCPUs (AMD EPYC).", "pydefect, finite-size charge corrections, 9 runs: 2 to 5 s each on 4 vCPUs (AMD EPYC), summing to 26 s.", "Its runs, timed or not, include those on the perfect crystal, and any on an element, but not those behind its hull of competing phases."]}}